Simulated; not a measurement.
{"formula": "FeSnWO6", "space_group": "C2/c", "property": "Bader charges", "method": {"name": "r²SCAN+U (U = 2.5 eV on Fe and 3 eV on W), with Bader's analysis of the density", "program": "our DFT code", "known_error": "In our tests on over 100 crystals, our DFT code's and VASP's mean charges of an element differed by 0.01 e in the median, and by about 0.3 e at most, in perchlorates, where our DFT code's match a calculation with all the electrons."}, "notes": ["A Bader charge is not an oxidation state: in a salt it's usually smaller, and in an alloy it also counts how the atoms share the space.", "Our own script averages the atoms' charges, and gives any maximum of the density on a bond between two like atoms of a non-metal or metalloid to those atoms.", "The values leave out spin–orbit coupling.", "The remaining notes are on the crystal's structure and ground state.", "In our tests on oxides, the gap in r²SCAN with a U missed measured ones by 0.5 eV on average, and was about as often too wide as too narrow.", "r²SCAN+U can choose the wrong magnetic order, or give one to a crystal that really has none.", "With a U, an order of the d orbitals can distort a crystal far more than it really does."], "structure": {"cell": {"a": 5.09, "b": 8.788, "c": 9.071, "beta": 91.11}, "sites": [["Fe", "4e", 0, 0.3461, 0.25], ["Sn", "4a", 0, 0, 0], ["W", "4e", 0, 0.6638, 0.25], ["O", "8f", 0.1512, 0.1718, 0.6342], ["O", "8f", 0.1669, 0.4813, 0.6249], ["O", "8f", 0.19, 0.1614, 0.1294]], "relaxed_in": "r²SCAN+U (U = 2.5 eV on Fe and 3 eV on W)", "starting_structure": "a calculated one from the Alexandria database"}, "values": {"mean_charges_e": {"Fe": 1.54, "Sn": 2.66, "W": 3.19, "O": -1.23}, "mean_basin_volumes_Å3": {"Fe": 9.0, "Sn": 9.9, "W": 8.5, "O": 12.3}}, "ground_state": {"method": "r²SCAN+U", "program": "our DFT code", "energy_above_hull_meV_per_atom": 100, "magnetic_order": "antiferromagnetic"}, "notes_on_the_results": {"notes": ["The remaining notes are on the crystal's structure and ground state.", "The crystal's relaxation began in space group P-31c with 18 atoms in the primitive cell, and didn't keep that symmetry."]}, "run_times": {"this_property": ["Our DFT code, r²SCAN+U single point with Bader charges (36 atoms, 90 k-points, spin-polarised): 48 s on 16 vCPUs (AMD EPYC)."]}}